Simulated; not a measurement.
{"formula": "Ba2MgAl", "space_group": "Cmcm", "property": "magnetic ground state among collinear orders", "method": {"name": "r²SCAN", "program": "dft", "known_error": "On metals with no moment on V to Ni or in an f shell in our tests, it told rightly whether a magnet has a net moment or is an antiferromagnet in 4 of 7, gave moments to 7 of 18 that have no magnetic order, and made weak magnets' moments several times too large. Its competing phases and elements may have used one too. Put on one zero, their energies agreed within 0.13 meV per atom in nine of ten, but about one magnetic run in fifty ended in another state."}, "notes": ["The moments are spins alone, and a site's is that within a sphere whose radius is about 0.4 of its atom's shortest bond.", "The polarisation is averaged over about 0.1 eV."], "caution": "Some of these results are doubtful; see the notes after them.", "values": {"magnetic_order": "ferromagnetic", "kind_of_order_is_decided_in_this_method": true, "net_moment_μB_per_formula_unit": 0.45, "magnetisation_T": 0.036, "site_moments_μB": {"Ba": 0.07, "Al": -0.03}, "spin_polarisation_at_fermi_level_percent": 19, "list_of_orders": [{"order": "parallel spins", "energy_meV_per_magnetic_atom": 0}, {"order": "no moments", "energy_meV_per_magnetic_atom": 6.8}]}, "structure": {"cell": {"a": 10.738, "b": 8.782, "c": 6.268}, "sites": [["Ba", "8g", 0.1717, 0.3587, 0.25], ["Mg", "4a", 0, 0, 0], ["Al", "4c", 0, 0.7225, 0.25]], "relaxed_in": "r²SCAN", "starting_structure": "a calculated one from the Alexandria database"}, "ground_state": {"method": "r²SCAN", "program": "dft", "energy_above_hull_meV_per_atom": 3}, "notes_on_the_results": {"notes": ["By their coarse meshes of k-points, the list's energies can be several meV off.", "DFT often gives a metal weak moments that the real one lacks, so this one's may not be real.", "This is the lowest state found from seven collinear starts. The list's distances and energies, per Ba, are from rougher runs with fewer k-points, on the structure relaxed from parallel spins. With the two compared states relaxed and with the full k-points, the best other state lies 5.8 meV per Ba higher."]}}